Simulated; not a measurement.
{"formula": "In6I5Br", "space_group": "C2/m", "property": "orbital make-up of the electronic states", "method": {"name": "r²SCAN+rVV10, with Löwdin's projections of the states", "program": "our DFT code", "known_error": "In our tests on 61 crystals, our DFT code and VASP agreed within 0.05 eV on a centre and 1 point on a share nine times in ten, but another choice of orbitals often changes a share by 10 to 60% of itself, and typically moves a centre by 0.1 eV, or by 0.3 for an early metal's d and 0.7 for a metal's p."}, "notes": ["Our DFT code projects the states on free atoms' orbitals, made orthogonal by Löwdin's method, and our own script averages over energy, so counts and shares are approximate.", "A shell's centre is the mean energy of the middle 80% of its filled states, over all its element's atoms, and its marks are the means around their 10% and 90% points. Its count includes its share of the bonds, so a formally empty shell has one too.", "Energies are from the valence-band top, and states are counted down to −17 eV. A shell may have gaps between its marks, so its centre is a mean and needn't be a level. Weight in a distant band can pull a mark far out, and the centre too.", "The shares of the highest filled and the lowest empty state are means over any states that are degenerate with them. Those within 0.3 eV can differ, since a flatter band nearby can outweigh that state.", "The rest of the states lies in shells that aren't named, such as most elements' outer s, or in no orbital, as between the atoms.", "These states are calculated without spin–orbit coupling, which would split Br 4p, I 5p and In 5p."], "caution": "The crystal's structure or ground state is in some doubt; see the notes after the results.", "values": {"filled_shells": {"In 5s": {"electrons_per_atom": 1.9, "centre_eV": -3.4, "lower_mark_eV": -5.5, "upper_mark_eV": -0.7}, "In 5p": {"electrons_per_atom": 1.0, "centre_eV": null, "lower_mark_eV": null, "upper_mark_eV": -1.5}, "I 5p": {"electrons_per_atom": 5.2, "centre_eV": -2.73, "lower_mark_eV": -4.7, "upper_mark_eV": -1.1}, "Br 4p": {"electrons_per_atom": 5.3, "centre_eV": -3.26, "lower_mark_eV": -5.1, "upper_mark_eV": -1.3}}, "shares_within_0.3_eV_of_the_valence_band_top_percent": {"In 5s": 45, "I 5p": 40, "Br 4p": 7, "In 5p": 6, "the rest": 1}, "shares_within_0.3_eV_of_the_conduction_band_bottom_percent": {"In 5p": 80, "In 5s": 7, "I 5p": 3, "the rest": 10}, "shares_of_the_highest_filled_state_percent": {"In 5s": 52, "I 5p": 42, "Br 4p": 4, "the rest": 1}, "shares_of_the_lowest_empty_state_percent": {"In 5p": 83, "In 5s": 6, "the rest": 11}}, "structure": {"cell": {"a": 7.958, "b": 15.949, "c": 7.955, "beta": 115.25}, "sites": [["In", "4i", 0.2952, 0, 0.784], ["In", "8j", 0.2188, 0.3364, 0.7182], ["I", "2a", 0, 0, 0], ["I", "4g", 0, 0.3056, 0], ["I", "4h", 0, 0.1382, 0.5], ["Br", "2d", 0, 0.5, 0.5]], "relaxed_in": "r²SCAN+rVV10", "starting_structure": "a calculated one from the Alexandria database"}, "ground_state": {"method": "r²SCAN+rVV10", "program": "our DFT code", "energy_above_hull_meV_per_atom": 63, "magnetic_order": "none"}, "notes_on_the_results": {"notes": ["Part of In 5p lies far down, among the s bands, which pull its lower mark down to −13.0 eV, and can pull its centre too, which comes out at −4.27 eV, so neither is given as a value.", "The remaining notes are on the crystal's structure and ground state.", "The crystal's relaxation moved far from the starting structure.", "At its size, the gap in r²SCAN+rVV10 is typically 20 to 40% too narrow, by our tests, and can be under half the real one."]}, "run_times": {"this_property": ["Our DFT code, r²SCAN+rVV10 single point with density of states (12 atoms, 100 k-points, 648-point k-mesh for the density of states): 88 s on 16 vCPUs (Intel Xeon)."]}}